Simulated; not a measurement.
{"formula": "RbP2IO8", "space_group": "C2/m", "property": "Bader charges", "method": {"name": "r²SCAN, with Bader's analysis of the density", "program": "our DFT code", "known_error": "In our tests on over 100 crystals, our DFT code's and VASP's mean charges of an element differed by 0.01 e in the median, and by about 0.3 e at most, in perchlorates, where our DFT code's match a calculation with all the electrons."}, "notes": ["Sites are numbered by element in the order of the structure's list, and are given only where an element's atoms differ by 0.05 e or more.", "A Bader charge is not an oxidation state: in a salt it's usually smaller, and in an alloy it also counts how the atoms share the space.", "Our own script averages the atoms' charges, and gives any maximum of the density on a bond between two like atoms of a non-metal or metalloid to those atoms.", "The values leave out spin–orbit coupling.", "The remaining notes are on the crystal's structure and ground state.", "The gap in r²SCAN is typically 20 to 30% too narrow, by our tests.", "With spin–orbit coupling a gap in r²SCAN is usually too narrow, so it needn't be nearer the real one than the gap without."], "values": {"mean_charges_e": {"Rb": 0.92, "P": 3.84, "I": 2.82, "O": -1.43}, "charges_of_unlike_sites_e": {"O1": -1.41, "O2": -1.52, "O3": -1.39}, "mean_basin_volumes_Å3": {"Rb": 27.2, "P": 3.0, "I": 12.6, "O": 16.6}}, "structure": {"cell": {"a": 8.272, "b": 5.333, "c": 8.547, "beta": 95.64}, "sites": [["Rb", "2a", 0, 0, 0], ["P", "4i", 0.3742, 0, 0.6992], ["I", "2c", 0, 0, 0.5], ["O", "4i", 0.2488, 0, 0.5492], ["O", "4i", 0.3094, 0, 0.854], ["O", "8j", 0.0152, 0.2639, 0.3201]], "relaxed_in": "r²SCAN", "starting_structure": "a calculated one from the Alexandria database"}, "ground_state": {"method": "r²SCAN", "program": "our DFT code", "energy_above_hull_meV_per_atom": 32, "magnetic_order": "none"}, "notes_on_the_results": {"notes": ["The basins leave out 5% of the cell, where the density is under 0.001 electrons per bohr³."]}, "run_times": {"this_property": ["Our DFT code, r²SCAN single point with Bader charges (12 atoms, 243 k-points): 23 s on 4 vCPUs (AMD EPYC)."]}}